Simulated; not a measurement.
{"formula": "Zr2Ti3Ir", "space_group": "R-3m", "property": "Mössbauer parameters", "of": {"nucleus": "193Ir"}, "method": {"name": "r²SCAN", "program": "dft", "known_error": "These runs use's own PAW data, which differ from the ground state's."}, "notes": ["Spin–orbit coupling is left out, which can move the gradients at and beside Ir. In our tests it moved some heavy elements' by next to nothing, and Bi's in Bi₂Se₃ by over half."], "caution": "The crystal's structure or ground state is in some doubt; see the notes after the results.", "values": {"sites": {"Ir": {"isomer_shift_mm_per_s": 2.42, "quadrupole_splitting_mm_per_s": 3.86, "Vzz_1e21_V_per_m2": 25.1, "asymmetry": 0, "Vzz_axis": "along c"}}}, "structure": {"cell": {"a": 5.592, "c": 12.179}, "sites": [["Zr", "6c", 0, 0, 0.3755], ["Ti", "9d", 0.5, 0, 0.5], ["Ir", "3a", 0, 0, 0]], "relaxed_in": "r²SCAN", "starting_structure": "a guess, made by putting other elements into another crystal's structure, and relaxing or resizing it with learned potentials"}, "ground_state": {"method": "r²SCAN", "program": "dft", "energy_above_hull_meV_per_atom": 0, "magnetic_order": "none"}, "notes_on_the_results": {"notes": ["The parameters are for atoms at rest. Velocities are for the γ ray of 73 keV. The splitting has the sign of eQVzz, for the ground level's tabulated quadrupole moment Q of +751 mb (Stone, IAEA, INDC(NDS)-0833, 2021).", "By Löwdin's projections in the DFT code, Ir's d orbitals hold 7.98 electrons, and dxy + dx²−y² − (dxz + dyz)/2 − dz² is −0.01, with z along the axis of Vzz. These counts move charge from anions to cations, so they compare only between sites with like neighbours, and to about 0.03 electron. A positive imbalance makes Vzz more positive, but uneven p orbitals, which aren't counted, often outweigh it.", "The isomer shift is against Ir metal, from the density at the nucleus by a straight line that is fitted to the measured shifts of 7 sites. So few sites make the known error itself unsure, and five of them are complex ions, which we calculated in salts of our own choice.", "The remaining notes are on the crystal's structure and ground state.", "Learned potentials relaxed some other structures of this formula and put them higher, and DFT didn't calculate them, so one may still be lower."]}, "run_times": {"this_property": ["r²SCAN single point with electric field gradients (6 atoms, 16×16×16 k-mesh): 1.7 min on 4 vCPUs (Intel Xeon).", "r²SCAN single point with electric field gradients on a coarser k-mesh as a check (6 atoms, 12×12×12 k-mesh): 32 s on 4 vCPUs (Intel Xeon).", "r²SCAN single point (6 atoms, 784 k-points): 14 s on 4 vCPUs (AMD EPYC).", "Together these used 9.7 vCPU-minutes."]}}